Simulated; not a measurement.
{"formula": "C7H12N4O5", "space_group": "P2_1", "property": "refractive index and optical absorption", "method": {"name": "r²SCAN+rVV10 by independent particles, moved to HSE06's gap, without excitons, local fields, phonons or spin–orbit coupling", "program": "dft", "known_error": "In our tests on three crystals of molecules or rare-gas atoms the refractive index was 6 to 9% too high, partly because their relaxed cells are denser than the measured ones."}, "notes": ["Local fields, which are strong in a molecule or a molecular ion, would lower the index most along its bonds, and can halve the birefringence, though they hardly changed a carbonate's.", "The onsets rest on HSE06's gap, which is too narrow in such crystals, and leave out excitons, which lower a real edge and so take back much of that error, or reverse it. In our two tests, that gap lay 0.3 and 0.4 eV above the measured edge of absorption.", "Coordinates of k are in the reciprocal axes of the conventional cell.", "The remaining notes are on the crystal's structure and ground state.", "In a crystal of molecules, the gap in r²SCAN+rVV10 was typically 35 to 45% narrower than by G₀W₀ in our tests."], "values": {"refractive_index_at_long_wavelengths": 1.66, "electronic_permittivity": 2.76, "refractive_index_at_589_nm": 1.68, "refractive_index_at_589_nm_by_polarisation": {"at 5° from c": 1.6, "along b": 1.61, "nearly perpendicular to the bc plane": 1.83}, "birefringence_at_long_wavelengths": 0.216, "birefringence_at_589_nm": 0.235, "abbe_number": 44, "onset_of_direct_absorption_at_1_per_μm_eV": 5.37, "onset_above_band_gap_eV": 0.05, "onset_of_direct_absorption_at_10_per_μm_eV": 5.76, "direct_absorption_at_589_nm_per_μm": 0, "efficiency_of_an_ideal_solar_cell_0.5_μm_thick_by_direct_absorption_percent": 0.0}, "structure": {"cell": {"a": 7.041, "b": 6.087, "c": 11.205, "beta": 105.65}, "sites": [["C", "2a", 0.0397, 0, 0.0973], ["C", "2a", 0.1273, 0.4703, 0.5056], ["C", "2a", 0.1289, 0.3953, 0.8641], ["C", "2a", 0.2323, 0.8682, 0.1314], ["C", "2a", 0.2774, 0.2153, 0.235], ["C", "2a", 0.2942, 0.3223, 0.3607], ["C", "2a", 0.3473, 0.9729, 0.2535], ["H", "2a", -0.0045, 0.0323, -0.0022], ["H", "2a", 0.0246, -0.0025, 0.4927], ["H", "2a", -0.0001, 0.3615, 0.3193], ["H", "2a", 0.081, 0.354, 0.7655], ["H", "2a", 0.1743, 0.2447, 0.9174], ["H", "2a", 0.1957, 0.3546, 0.5793], ["H", "2a", 0.2094, 0.6245, 0.522], ["H", "2a", 0.2063, 0.6954, 0.1485], ["H", "2a", 0.3076, 0.7619, -0.0167], ["H", "2a", 0.3911, 0.8792, 0.426], ["H", "2a", 0.4153, 0.4698, 0.9149], ["H", "2a", 0.5068, 0.96, 0.2679], ["O", "2a", 0.0842, 0.2099, 0.1613], ["O", "2a", 0.2831, 0.8764, 0.3493], ["O", "2a", 0.2887, 0.5477, 0.8867], ["O", "2a", 0.3391, 0.8882, 0.0412], ["O", "2a", 0.4614, 0.343, 0.4313], ["N", "2a", 0.1281, 0.379, 0.3863], ["N", "2a", 0.2978, 0.9983, 0.7382], ["N", "2a", 0.3934, 0.3436, 0.165], ["N", "2a", 0.447, 0.9182, 0.778]], "relaxed_in": "r²SCAN+rVV10", "starting_structure": "a measured one from the Crystallography Open Database"}, "ground_state": {"method": "r²SCAN+rVV10", "program": "dft", "energy_above_hull_meV_per_atom": 299, "magnetic_order": "none"}, "notes_on_the_results": {"notes": ["Every transition is moved up by 1.22 eV, which makes the least direct gap 5.35 eV, as in HSE06. The band gap in HSE06 is 5.32 eV, and without phonons nothing is absorbed between the two.", "The transition across r²SCAN+rVV10's least direct gap, at the zone-boundary point k = (0.5, 0, −0.5), is forbidden or nearly so: its Kane energy 2|p|²/m is under 0.01 eV. The first transition at that point whose mean Kane energy is 1 eV or more lies 1.04 eV higher.", "The polarisations' onsets lie close together: their spread, from where one reaches 1 per μm to where all do, is 0.03 eV.", "Up to 12 eV, the mean ε₂, smoothed by 0.1 eV, has peaks of 1.4 at 5.9 eV, 2.5 at 6.4 eV, 4.2 at 7.5 eV and 1.2 at 8.8 eV.", "The remaining notes are on the crystal's structure and ground state.", "Its volume ends 7% smaller than in the measured structure from which it began. The calculation leaves out thermal and zero-point expansion."]}, "run_times": {"this_property": ["HSE06 single point with band energies (56 atoms, 12 k-points, bands at 8 k-points): 37 s on 16 vCPUs (AMD EPYC).", "r²SCAN+rVV10 single point with independent-particle optics (56 atoms, 36 k-points, 18-point k-mesh for the optics, 212 bands, k·p interpolation between the k-points): 19 s on 16 vCPUs (AMD EPYC).", "r²SCAN+rVV10 single point with independent-particle optics (56 atoms, 36 k-points, 1 k-point for the optics, 80 empty bands): 49 s on 16 vCPUs (Intel Xeon).", "Together these used 28 vCPU-minutes."]}}